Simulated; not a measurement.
{"formula": "CoTi(PO4)2", "space_group": "P-1", "property": "Bader charges", "method": {"name": "r²SCAN+U (U = 2.3 eV on Co and 1.4 eV on Ti), with Bader's analysis of the density", "program": "our DFT code", "known_error": "In our tests on over 100 crystals, our DFT code's and VASP's mean charges of an element differed by 0.01 e in the median, and by about 0.3 e at most, in perchlorates, where our DFT code's match a calculation with all the electrons."}, "notes": ["Sites are numbered by element in the order of the structure's list, and are given only where an element's atoms differ by 0.05 e or more.", "A Bader charge is not an oxidation state: in a salt it's usually smaller, and in an alloy it also counts how the atoms share the space.", "Our own script averages the atoms' charges, and gives any maximum of the density on a bond between two like atoms of a non-metal or metalloid to those atoms.", "The remaining notes are on the crystal's structure and ground state.", "In our tests on oxides, the gap in r²SCAN with a U missed measured ones by 0.5 eV on average, and was about as often too wide as too narrow.", "r²SCAN+U can choose the wrong magnetic order, or give one to a crystal that really has none.", "With a U, an order of the d orbitals can distort a crystal far more than it really does."], "values": {"mean_charges_e": {"Co": 1.51, "Ti": 2.45, "P": 3.88, "O": -1.46}, "charges_of_unlike_sites_e": {"O1": -1.51, "O2": -1.44, "O3": -1.51, "O4": -1.46, "O5": -1.45, "O6": -1.46, "O7": -1.45, "O8": -1.43}, "mean_basin_volumes_Å3": {"Co": 9.7, "Ti": 7.1, "P": 2.8, "O": 14.7}}, "structure": {"cell": {"a": 4.857, "b": 5.846, "c": 9.832, "alpha": 90.08, "beta": 90.81, "gamma": 90.38}, "sites": [["Co", "2i", 0.0504, 0.2489, 0.2732], ["Ti", "2i", 0.4535, 0.2497, 0.7739], ["P", "2i", 0.1275, 0.7496, 0.4057], ["P", "2i", 0.4243, 0.7503, 0.9061], ["O", "2i", 0.1622, 0.7469, 0.5564], ["O", "2i", 0.1769, 0.2474, 0.6373], ["O", "2i", 0.2689, 0.2453, 0.1063], ["O", "2i", 0.2782, 0.5499, 0.3312], ["O", "2i", 0.2798, 0.9581, 0.8352], ["O", "2i", 0.2833, 0.9498, 0.3333], ["O", "2i", 0.2841, 0.5423, 0.8315], ["O", "2i", 0.3471, 0.7465, 0.0578]], "relaxed_in": "r²SCAN+U (U = 2.3 eV on Co and 1.4 eV on Ti)", "starting_structure": "a calculated one from the Materials Project"}, "ground_state": {"method": "r²SCAN+U", "program": "our DFT code", "energy_above_hull_meV_per_atom": 34, "magnetic_order": "antiferromagnetic"}, "notes_on_the_results": {"notes": ["The remaining notes are on the crystal's structure and ground state.", "The crystal's structure is within 0.1 Å of space group P2_1/m.", "The crystal's relaxation began in space group P2_1/m with 24 atoms in the primitive cell, and didn't keep that symmetry."]}, "run_times": {"this_property": ["Our DFT code, r²SCAN+U single point with Bader charges (48 atoms, 72 k-points, spin-polarised): 1.8 min on 16 vCPUs (AMD EPYC)."]}}